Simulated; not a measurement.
{"title": "The residual resistivity of Al3Sc (L12) with Ir on sites of Al, 2.9 for each 100 of all its sites, which is 4% of its Al sites", "composition, at.%": {"Sc": 25.0, "Al": 72.1, "Ir": 2.9}, "the perfect crystal": "Al3Sc (L12), Pm-3m (221)", "series": ["The residual resistivity of Al3Sc (L12) with Ir on sites of Al", "The residual resistivity of Al3Sc (L12) with defects, about 3 for each 100 of all the crystal's sites", "The residual resistivity of aluminides with Ir on sites of Al, about 3 for each 100 of all the crystal's sites"], "method": "The Kubo–Greenwood formula, summed by our own script on the levels and velocities of plane-wave PAW DFT in VASP 6.6.1, in r²SCAN, PBEsol and LDA, all on structures that PBEsol relaxed at 400 eV on 2×2×2 k-points. Each method has one self-consistent run on each cell, on 8 other inequivalent k-points, at 400 eV, with a Gaussian smearing of 0.1 eV and the PBE PAW datasets Al, Sc_sv and Ir. The runs have no spin, and no moments were tried. A periodic cell conducts perfectly by itself, so each one's conductivity, as a mean over directions, was summed with an added scattering rate η of 0.1 to 0.5 eV (a Lorentzian's half width), and fitted to 1/(ρ + aη) + cη. The result is the cells' mean ρ, and the extrapolation is our own. The atoms are at rest, so it leaves out phonons, as well as grain boundaries, surfaces, spin–orbit coupling and localisation beyond the cell.", "structures found by": "Three supercells of different shapes each had 52 Sc and 156 Al sites. In each, 6 random Al atoms were replaced by Ir. Each cell was shaken and relaxed on the learned potential PET-MAD, and PBEsol then relaxed its atoms and its cell. The disorder is frozen in, and wasn't annealed. We didn't calculate whether the crystal would hold so much, or would hold it in this form, so a real film may instead have other defects, clusters or a second phase.", "our tests": "We compared about 680 of our results with about 3 defects for each 100 sites, in PBEsol, with the dilute limit by another method and program, which they needn't match exactly. In hosts with ample carriers, about 530 defects with no spin gave a median of 0.99 times that limit, with four fifths between 0.78 and 1.22 times, and all between 0.3 and 2.5. Another 70 weak scatterers, whose limit is under 5 µΩ·cm, gave 0.8 to 2.3 times, and 34 that were run with spin 0.2 to 1.9. In semimetals and other hosts with few carriers, 46 gave 0.1 to 3.3 times. That leaves out the cases that we call unresolved and ten whose guests lay in another place, and no larger amount was compared. The functionals share these errors, so their spread is no bound on them.", "lab check": "This method narrowly passed its lab check on crystals. r²SCAN (or PBEsol, for three with moments) was off by a factor of 1.32 on average, where our limit for passing is 1.35, against the measured residual resistivities of 21 crystals with 2 to 26% of vacancies or solutes. It gave 0.6 to 1.3 times the measured value, but 3.5 times for one nitride whose perfect crystal is unstable. It put in the right order all ten pairs that differ only in amount, and whose measured values differ by over 20%. None had interstitials or exchanged atoms, and none was of NiAl, TiN, Ru, Mo, Rh or Ir.", "results": {"r²SCAN": {"the residual resistivity, in µΩ·cm": 52.2, "the same from each cell alone, µΩ·cm": [42.9, 56.4, 57.1], "the same from η of 0.2 to 0.6 eV, µΩ·cm": 56.9, "the same for the perfect crystal, which should give zero, µΩ·cm": 0.2, "states at the Fermi level, per eV and atom": 0.33, "the perfect crystal's states there": 0.29}, "PBEsol": {"the residual resistivity, in µΩ·cm": 52.0, "the same from each cell alone, µΩ·cm": [42.8, 55.6, 57.7], "the same from η of 0.2 to 0.6 eV, µΩ·cm": 57.1, "the same for the perfect crystal, which should give zero, µΩ·cm": 0.3, "states at the Fermi level, per eV and atom": 0.35, "the perfect crystal's states there": 0.31}, "LDA": {"the residual resistivity, in µΩ·cm": 52.3, "the same from each cell alone, µΩ·cm": [42.9, 55.8, 58.2], "the same from η of 0.2 to 0.6 eV, µΩ·cm": 57.4, "the same for the perfect crystal, which should give zero, µΩ·cm": 0.3, "states at the Fermi level, per eV and atom": 0.36, "the perfect crystal's states there": 0.31}}, "the methods' range, as % of their mean": 1, "the resistivity over the number of defects for each 100 of all the sites, µΩ·cm": {"r²SCAN": 18, "PBEsol": 18, "LDA": 18}, "each element's rough share of the states at the Fermi level within the atoms' spheres, in r²SCAN, %": {"Sc": 64, "Al": 25, "Ir": 11}, "the relaxed cells, in PBEsol": {"density, g/cm³": 3.58, "the perfect crystal's density, g/cm³": 3.09, "swelling over the perfect crystal with as many sites, % by volume (unsure by 0.5 points or more)": -0.9, "the largest principal strain of any cell against the perfect crystal, at equal volumes, % (unsure by up to 2 points)": 0.4, "rms move of the atoms from their sites, Å": 0.06, "shortest and typical distance from an atom of the first element to the nearest of the second, Å": {"Ir–Ir": [3.0, 5.18], "Ir–Sc": [2.83, 2.9], "Ir–Al": [2.68, 2.72], "Sc–Sc": [3.98, 4.03], "Sc–Al": [2.77, 2.86], "Al–Al": [2.68, 2.85]}}, "the first cell": {"vectors, Å": [[0.003, 8.134, -12.18], [-0.003, 12.207, 8.124], [16.284, -0.001, -0.004]], "atoms, Å": [["Al", 16.29, 10.17, -10.16], ["Al", 2.03, 8.14, -10.15], ["Al", 2.03, 2.03, 0.0], ["Al", 16.28, 6.13, -2.03], ["Al", 2.03, 4.06, -2.03], ["Al", 2.03, 6.12, -4.05], ["Al", 16.27, 6.13, 2.02], ["Al", 2.03, 4.07, 2.02], ["Al", 2.02, 6.1, 0.0], ["Al", 0.02, 10.2, -6.08], ["Al", 2.03, 8.14, -6.08], ["Al", 2.04, 10.19, -8.12], ["Al", 0.04, 10.18, -1.9], ["Al", 2.01, 8.23, -1.94], ["Al", 2.01, 10.18, -4.05], ["Al", 16.28, 10.17, 1.98], ["Al", 2.03, 8.26, 1.95], ["Al", 16.2, 10.15, 6.01], ["Al", 2.03, 16.19, -6.02], ["Al", 2.04, 10.15, 4.08], ["Al", 0.07, 14.25, -6.03], ["Al", 2.04, 12.29, -6.02], ["Al", 2.04, 6.12, 4.04], ["Al", 1.95, 12.35, -2.06], ["Al", 16.26, 14.21, 2.05], ["Al", 2.02, 12.1, 1.97], ["Al", 1.94, 14.24, -0.03], ["Al", 16.26, 2.02, -2.04], ["Al", 2.02, 12.18, 6.09], ["Al", 2.02, 14.22, 4.06], ["Al", 0.02, 18.29, -2.03], ["Al", 1.92, 16.0, -2.12], ["Al", 2.01, 18.29, -4.05], ["Al", 16.28, 6.11, -6.09], ["Al", 2.02, 16.27, 2.03], ["Al", 2.03, 6.09, -8.13], ["Al", 4.07, 10.17, -10.16], ["Al", 6.1, 8.13, -10.15], ["Al", 6.11, 2.02, -0.01], ["Al", 4.05, 6.11, -2.03], ["Al", 6.11, 4.06, -2.04], ["Al", 6.1, 6.11, -4.07], ["Al", 4.06, 6.11, 2.02], ["Al", 6.11, 4.07, 2.02], ["Al", 6.11, 6.1, -0.01], ["Al", 4.05, 10.18, -6.08], ["Al", 6.1, 8.14, -6.09], ["Al", 6.1, 10.17, -8.12], ["Al", 3.91, 10.21, -1.94], ["Al", 6.1, 8.17, -2.03], ["Al", 6.11, 10.17, -4.05], ["Al", 3.99, 10.17, 1.94], ["Al", 6.1, 8.17, 2.02], ["Al", 6.09, 10.18, -0.01], ["Al", 4.06, 10.15, 6.09], ["Al", 6.09, 16.25, -6.09], ["Al", 6.1, 10.17, 4.04], ["Al", 3.98, 14.24, -6.01], ["Al", 6.1, 12.23, -6.08], ["Al", 6.09, 6.11, 4.06], ["Al", 3.99, 14.23, -2.12], ["Al", 6.09, 12.19, -2.03], ["Al", 6.11, 14.23, -4.06], ["Al", 4.04, 14.23, 2.02], ["Al", 6.09, 12.17, 2.02], ["Al", 6.08, 14.25, -0.01], ["Al", 4.07, 2.02, -2.03], ["Al", 6.1, 12.2, 6.09], ["Al", 6.1, 14.23, 4.05], ["Al", 4.04, 18.29, -2.03], ["Al", 6.09, 16.26, -2.03], ["Al", 6.11, 18.3, -4.06], ["Al", 4.06, 6.1, -6.09], ["Al", 6.09, 16.27, 2.03], ["Al", 6.1, 6.1, -8.12], ["Al", 8.15, 10.17, -10.15], ["Al", 10.19, 8.12, -10.15], ["Al", 10.19, 2.02, -0.01], ["Al", 8.17, 6.11, -2.03], ["Al", 10.19, 4.06, -2.04], ["Al", 10.19, 6.12, -4.05], ["Al", 8.15, 6.11, 2.02], ["Al", 10.19, 4.07, 2.02], ["Al", 10.19, 6.1, 0.0], ["Al", 8.15, 10.18, -6.08], ["Al", 10.18, 8.15, -6.08], ["Al", 10.18, 10.17, -8.12], ["Al", 8.23, 10.18, -1.94], ["Al", 10.2, 8.26, -1.94], ["Al", 10.2, 10.18, -4.06], ["Al", 8.21, 10.17, 1.94], ["Al", 10.19, 8.26, 1.94], ["Al", 8.14, 10.16, 6.08], ["Al", 10.2, 16.28, -6.1], ["Al", 10.18, 10.16, 4.07], ["Al", 8.15, 14.24, -6.09], ["Al", 10.19, 12.21, -6.09], ["Al", 10.18, 6.12, 4.05], ["Al", 8.16, 14.23, -2.03], ["Al", 10.2, 12.1, -1.94], ["Al", 10.19, 14.23, -4.05], ["Al", 8.15, 14.23, 2.03], ["Al", 10.18, 12.09, 1.95], ["Al", 10.19, 14.24, 0.01], ["Al", 8.15, 2.02, -2.04], ["Al", 10.19, 12.18, 6.08], ["Al", 10.18, 14.22, 4.05], ["Al", 8.15, 18.3, -2.03], ["Al", 10.19, 16.27, -2.02], ["Al", 10.2, 18.3, -4.07], ["Al", 8.14, 6.11, -6.09], ["Al", 10.18, 4.08, -6.09], ["Al", 10.18, 6.1, -8.12], ["Al", 12.22, 10.16, -10.15], ["Al", 14.26, 8.13, -10.15], ["Al", 14.25, 2.01, -0.01], ["Al", 12.22, 6.13, -2.03], ["Al", 14.25, 4.06, -2.04], ["Al", 14.25, 6.12, -4.05], ["Al", 12.23, 6.13, 2.03], ["Al", 14.25, 4.06, 2.02], ["Al", 14.25, 6.1, -0.01], ["Al", 12.23, 10.18, -6.08], ["Al", 14.26, 8.15, -6.08], ["Al", 14.26, 10.18, -8.12], ["Al", 12.23, 10.19, -1.88], ["Al", 14.26, 8.29, -1.96], ["Al", 14.26, 10.2, -4.05], ["Al", 12.22, 10.17, 1.96], ["Al", 14.25, 8.4, 2.05], ["Al", 12.31, 10.16, 6.01], ["Al", 14.26, 16.32, -6.17], ["Al", 12.24, 14.25, -6.08], ["Al", 14.27, 12.25, -6.08], ["Al", 14.26, 6.11, 4.06], ["Al", 12.2, 14.21, -2.02], ["Al", 14.31, 12.16, -1.97], ["Al", 14.31, 14.22, -3.94], ["Al", 12.24, 14.22, 2.03], ["Al", 14.25, 11.96, 2.06], ["Al", 14.33, 14.24, -0.09], ["Al", 12.23, 2.01, -2.04], ["Al", 14.25, 12.11, 6.0], ["Al", 14.25, 14.23, 4.06], ["Al", 12.22, 18.29, -2.03], ["Al", 14.33, 16.18, -2.02], ["Al", 14.26, 18.28, -4.04], ["Al", 12.23, 6.11, -6.09], ["Al", 14.25, 16.27, 2.03], ["Al", 14.26, 6.09, -8.13], ["Sc", 16.28, 20.33, -4.07], ["Sc", 16.28, 4.07, -4.06], ["Sc", 16.28, 4.06, -0.01], ["Sc", 0.01, 8.14, -8.11], ["Sc", 16.28, 8.15, -4.05], ["Sc", 16.26, 8.13, 0.01], ["Sc", 0.03, 8.12, 4.04], ["Sc", 0.01, 12.22, -8.13], ["Sc", 16.28, 12.2, -4.05], ["Sc", 0.0, 12.19, 0.03], ["Sc", 0.03, 12.2, 4.05], ["Sc", 16.26, 16.28, -4.08], ["Sc", 0.0, 16.3, 0.03], ["Sc", 4.06, 20.33, -4.06], ["Sc", 4.06, 4.06, -4.06], ["Sc", 4.07, 4.07, -0.01], ["Sc", 4.06, 8.14, -8.12], ["Sc", 4.06, 8.16, -4.04], ["Sc", 4.09, 8.11, -0.01], ["Sc", 4.06, 8.14, 4.05], ["Sc", 4.07, 12.22, -8.13], ["Sc", 4.08, 12.17, -4.04], ["Sc", 4.05, 12.25, -0.02], ["Sc", 4.06, 12.19, 4.05], ["Sc", 4.08, 16.29, -4.05], ["Sc", 4.04, 16.26, -0.02], ["Sc", 8.15, 20.33, -4.06], ["Sc", 8.15, 4.07, -4.06], ["Sc", 8.15, 4.07, -0.01], ["Sc", 8.14, 8.14, -8.12], ["Sc", 8.15, 8.15, -4.05], ["Sc", 8.12, 8.1, -0.01], ["Sc", 8.14, 8.14, 4.04], ["Sc", 8.14, 12.21, -8.12], ["Sc", 8.15, 12.19, -4.04], ["Sc", 8.11, 12.25, 0.0], ["Sc", 8.14, 12.19, 4.04], ["Sc", 8.15, 16.27, -4.06], ["Sc", 8.13, 16.27, 0.0], ["Sc", 12.23, 20.32, -4.06], ["Sc", 12.22, 4.07, -4.07], ["Sc", 12.22, 4.06, -0.01], ["Sc", 12.22, 8.13, -8.12], ["Sc", 12.23, 8.16, -4.04], ["Sc", 12.24, 8.12, 0.01], ["Sc", 12.2, 8.13, 4.03], ["Sc", 12.23, 12.22, -8.12], ["Sc", 12.22, 12.2, -4.04], ["Sc", 12.24, 12.23, 0.02], ["Sc", 12.19, 12.21, 4.03], ["Sc", 12.23, 16.25, -4.05], ["Sc", 12.22, 16.27, 0.0], ["Ir", 2.03, 10.19, 0.01], ["Ir", 16.23, 14.17, -1.99], ["Ir", 2.05, 14.23, -4.13], ["Ir", 10.17, 10.18, 0.0], ["Ir", 14.26, 10.2, -0.02], ["Ir", 14.25, 10.17, 4.09]]}, "run_times": ["relaxations with the learned potential PET-MAD, and not DFT, 4 runs (208 atoms): 31 to 47 s each on 4 vCPUs (AMD EPYC).", "PBEsol relaxation, in VASP, 4 runs (208 atoms): 578 to 1,043 s each on 32 vCPUs (AMD EPYC).", "r²SCAN single point with optical matrix elements, in VASP, 6 runs (208 atoms): 1,498 to 3,200 s each on 32 vCPUs (AMD EPYC, Intel Xeon).", "PBEsol single point with optical matrix elements, in VASP, 6 runs (208 atoms): 1,026 to 2,054 s each on 32 vCPUs (AMD EPYC, Intel Xeon).", "LDA single point with optical matrix elements, in VASP, 6 runs (208 atoms): 1,323 to 1,811 s each on 32 vCPUs (AMD EPYC, Intel Xeon)."]}